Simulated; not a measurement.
{"formula": "MgAg2Ga", "space_group": "P6_3/mmc", "property": "plasma frequency and Fermi velocity", "method": {"name": "r²SCAN", "program": "The DFT code and BoltzTraP2 26.3.1", "known_error": "In our tests on 28 metals, its plasma frequencies missed the measured ones by 13% in the median and were mostly too high, most of all in the magnets Fe and FeSn, at 1.7 and 2.6 times the measured."}, "notes": ["BoltzTraP2 interpolated the bands from 135 irreducible k-points. The sums over the Fermi surface are at 300 K, without spin–orbit coupling. The plasma frequency is Drude's, unscreened. All electrons are taken to have one mean free path λ, which isn't calculated. Correlations that make electrons heavier are left out."], "values": {"plasma_frequency_eV": 6.56, "rms_fermi_velocity_1e5_m_per_s": 11.1, "resistivity_times_mean_free_path_1e-16_ohm_m2": 13.1, "lowest_plasma_frequency_eV": 4.82, "highest_plasma_frequency_eV": 7.28, "resistivity_times_mean_free_path_along_best_axis_1e-16_ohm_m2": 11.0, "resistivity_times_mean_free_path_along_worst_axis_1e-16_ohm_m2": 20.9}, "structure": {"cell": {"a": 4.442, "c": 8.564}, "sites": [["Mg", "2c", "1/3", "2/3", 0.25], ["Ag", "4f", "1/3", "2/3", 0.5866], ["Ga", "2a", 0, 0, 0]], "relaxed_in": "r²SCAN", "starting_structure": "a calculated one from the Open Quantum Materials Database"}, "ground_state": {"method": "r²SCAN", "program": "dft", "energy_above_hull_meV_per_atom": 9, "magnetic_order": "none"}, "notes_on_the_results": {"notes": ["The plasma frequency is 7.28 eV in the ab plane and 4.82 along c, with a root mean square of 6.56. On their own k-mesh, these sums have 0.24 states per eV and atom at the Fermi level.", "The resistivity times λ is 11.0 × 10⁻¹⁶ Ω m² in the ab plane and 20.9 along c, with a harmonic mean of 13.1."]}, "run_times": {"this_property": ["r²SCAN single point with band energies, 2 runs (8 atoms, 405 k-points): 21 s (bands at 135 k-points) and 25 s (bands at 64 k-points) on 4 vCPUs (Intel Xeon).", "r²SCAN single point with band energies (8 atoms, 405 k-points, bands at 320 k-points): 9 s on 16 vCPUs (AMD EPYC).", "BoltzTraP2, band interpolation and Boltzmann transport, 2 runs (8 atoms, 6 bands): 8 s (64 irreducible k-points) and 11 s (135 irreducible k-points) on 4 vCPUs (AMD EPYC).", "Together these used 6.7 vCPU-minutes."]}}